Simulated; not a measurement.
{"series": "recombinative desorption, as the crystal changes (reaction: H* + H* → H₂(g); face: (001)-2×1; cover of the other sites: none; site: neighbouring atoms of two dimers in one row; a guest atom: with one Sb atom as the first atom's partner in its dimer)", "what_changes": "the crystal", "about": "These values are gathered from the members' own records, and the series may have further members that aren't given here. A pair of members is compared in the methods that have both. The methods disagree on it if two put it in opposite orders, each by more than any stated margin, and it's otherwise too close to tell if one is within that margin. Signs are counted likewise. A percentage is null where the mean size is within the margin. Agreement between methods doesn't show that they're right.", "quantities": [{"quantity": "the barrier from the lowest earlier minimum on the surface to the saddle, in eV", "methods_and_checks": ["Plane-wave PAW DFT on slabs in the DFT code, with no zero-point terms. A learned potential proposed the structures, r²SCAN+rVV10 converged them, and any other method is a single point on those. This sort of step missed our check against measurements. Against 6 measured barriers to the desorption of H₂ from Si, Ge and diamond, and of HCl and HBr from Ge, with zero-point terms added and the lowest of our mechanisms for each, r²SCAN+rVV10 was off by 0.33 eV on average (15% of their mean size), and too high in 4. On the same structures the error was 0.34 eV (15%) in HSE06-D3(BJ), 0.43 eV (19%) in rev-vdW-DF2, 0.49 eV (21%) in RPBE. Of 8 differences over 0.3 eV between those cases, r²SCAN+rVV10 had the right sign in 8, and was off by 0.63 eV (39%) on average. Most of the references rest on desorption peaks with an assumed prefactor, and are uncertain by about 15%. The largest misses, on diamond, are each for one mechanism. RPBE has no dispersion term, so can put a state that dispersion binds, as it does a large adsorbed molecule, far too high. The methods' agreement is therefore also counted without it."], "members": [{"member": "Ge, at neighbouring atoms of two dimers in one row (Ge–H and Ge–H)", "r²SCAN+rVV10": 1.64, "HSE06-D3(BJ)": 1.7, "rev-vdW-DF2": 1.33, "RPBE": 1.39}, {"member": "Si, at neighbouring atoms of two dimers in one row (Si–H and Si–H)", "note": "Its own record lists a doubt. In one of its states a bare dimer is flat, and the methods disagree on what that costs.", "r²SCAN+rVV10": 2.28, "HSE06-D3(BJ)": 2.25, "rev-vdW-DF2": 2.02, "RPBE": 2.07}], "agreement": {"margin": 0.03, "all methods but RPBE": {"on_each_member's_sign": {"agree": 2, "disagree": 0}, "on_each_pair's_order": {"agree": 1, "disagree": 0}}, "all methods": {"on_each_member's_sign": {"agree": 2, "disagree": 0}, "on_each_pair's_order": {"agree": 1, "disagree": 0}}, "HSE06-D3(BJ) against r²SCAN+rVV10": {"on_each_member's_sign": {"agree": 2, "disagree": 0}, "on_each_pair's_order": {"agree": 1, "disagree": 0}, "mean_difference": 0.015, "mean_absolute_difference_as_percent_of_the_mean_size": 2.3, "mean_absolute_difference_in_changes_between_members_as_percent_of_their_mean_size": 14.1}, "rev-vdW-DF2 against r²SCAN+rVV10": {"on_each_member's_sign": {"agree": 2, "disagree": 0}, "on_each_pair's_order": {"agree": 1, "disagree": 0}, "mean_difference": -0.285, "mean_absolute_difference_as_percent_of_the_mean_size": 14.5, "mean_absolute_difference_in_changes_between_members_as_percent_of_their_mean_size": 7.8}, "RPBE against r²SCAN+rVV10": {"on_each_member's_sign": {"agree": 2, "disagree": 0}, "on_each_pair's_order": {"agree": 1, "disagree": 0}, "mean_difference": -0.23, "mean_absolute_difference_as_percent_of_the_mean_size": 11.7, "mean_absolute_difference_in_changes_between_members_as_percent_of_their_mean_size": 6.3}}}, {"quantity": "the largest rise on the whole way from the reactants to the products, any desorption included, in eV", "methods_and_checks": ["Plane-wave PAW DFT on slabs in the DFT code, with no zero-point terms. A learned potential proposed the structures, r²SCAN+rVV10 converged them, and any other method is a single point on those. This sort of step missed our check against measurements. Against 6 measured barriers to the desorption of H₂ from Si, Ge and diamond, and of HCl and HBr from Ge, with zero-point terms added and the lowest of our mechanisms for each, r²SCAN+rVV10 was off by 0.33 eV on average (15% of their mean size), and too high in 4. On the same structures the error was 0.34 eV (15%) in HSE06-D3(BJ), 0.43 eV (19%) in rev-vdW-DF2, 0.49 eV (21%) in RPBE. Of 8 differences over 0.3 eV between those cases, r²SCAN+rVV10 had the right sign in 8, and was off by 0.63 eV (39%) on average. Most of the references rest on desorption peaks with an assumed prefactor, and are uncertain by about 15%. The largest misses, on diamond, are each for one mechanism. RPBE has no dispersion term, so can put a state that dispersion binds, as it does a large adsorbed molecule, far too high. The methods' agreement is therefore also counted without it."], "members": [{"member": "Ge, at neighbouring atoms of two dimers in one row (Ge–H and Ge–H)", "r²SCAN+rVV10": 1.64, "HSE06-D3(BJ)": 1.7, "rev-vdW-DF2": 1.33, "RPBE": 1.39}, {"member": "Si, at neighbouring atoms of two dimers in one row (Si–H and Si–H)", "note": "Its own record lists a doubt. In one of its states a bare dimer is flat, and the methods disagree on what that costs.", "r²SCAN+rVV10": 2.28, "HSE06-D3(BJ)": 2.25, "rev-vdW-DF2": 2.02, "RPBE": 2.07}], "agreement": {"margin": 0.03, "all methods but RPBE": {"on_each_member's_sign": {"agree": 2, "disagree": 0}, "on_each_pair's_order": {"agree": 1, "disagree": 0}}, "all methods": {"on_each_member's_sign": {"agree": 2, "disagree": 0}, "on_each_pair's_order": {"agree": 1, "disagree": 0}}, "HSE06-D3(BJ) against r²SCAN+rVV10": {"on_each_member's_sign": {"agree": 2, "disagree": 0}, "on_each_pair's_order": {"agree": 1, "disagree": 0}, "mean_difference": 0.015, "mean_absolute_difference_as_percent_of_the_mean_size": 2.3, "mean_absolute_difference_in_changes_between_members_as_percent_of_their_mean_size": 14.1}, "rev-vdW-DF2 against r²SCAN+rVV10": {"on_each_member's_sign": {"agree": 2, "disagree": 0}, "on_each_pair's_order": {"agree": 1, "disagree": 0}, "mean_difference": -0.285, "mean_absolute_difference_as_percent_of_the_mean_size": 14.5, "mean_absolute_difference_in_changes_between_members_as_percent_of_their_mean_size": 7.8}, "RPBE against r²SCAN+rVV10": {"on_each_member's_sign": {"agree": 2, "disagree": 0}, "on_each_pair's_order": {"agree": 1, "disagree": 0}, "mean_difference": -0.23, "mean_absolute_difference_as_percent_of_the_mean_size": 11.7, "mean_absolute_difference_in_changes_between_members_as_percent_of_their_mean_size": 6.3}}}, {"quantity": "the reaction energy, in eV", "methods_and_checks": ["Plane-wave PAW DFT on slabs in the DFT code, with no zero-point terms. A learned potential proposed the structures, r²SCAN+rVV10 converged them, and any other method is a single point on those. This sort of step missed our check against measurements. Against 6 measured barriers to the desorption of H₂ from Si, Ge and diamond, and of HCl and HBr from Ge, with zero-point terms added and the lowest of our mechanisms for each, r²SCAN+rVV10 was off by 0.33 eV on average (15% of their mean size), and too high in 4. On the same structures the error was 0.34 eV (15%) in HSE06-D3(BJ), 0.43 eV (19%) in rev-vdW-DF2, 0.49 eV (21%) in RPBE. Of 8 differences over 0.3 eV between those cases, r²SCAN+rVV10 had the right sign in 8, and was off by 0.63 eV (39%) on average. Most of the references rest on desorption peaks with an assumed prefactor, and are uncertain by about 15%. The largest misses, on diamond, are each for one mechanism. RPBE has no dispersion term, so can put a state that dispersion binds, as it does a large adsorbed molecule, far too high. The methods' agreement is therefore also counted without it."], "members": [{"member": "Ge, at neighbouring atoms of two dimers in one row (Ge–H and Ge–H)", "r²SCAN+rVV10": 1.31, "HSE06-D3(BJ)": 1.29, "rev-vdW-DF2": 0.88, "RPBE": 0.76}, {"member": "Si, at neighbouring atoms of two dimers in one row (Si–H and Si–H)", "note": "Its own record lists a doubt. In one of its states a bare dimer is flat, and the methods disagree on what that costs.", "r²SCAN+rVV10": 2.14, "HSE06-D3(BJ)": 2.11, "rev-vdW-DF2": 1.86, "RPBE": 1.72}], "agreement": {"margin": 0.03, "all methods but RPBE": {"on_each_member's_sign": {"agree": 2, "disagree": 0}, "on_each_pair's_order": {"agree": 1, "disagree": 0}}, "all methods": {"on_each_member's_sign": {"agree": 2, "disagree": 0}, "on_each_pair's_order": {"agree": 1, "disagree": 0}}, "HSE06-D3(BJ) against r²SCAN+rVV10": {"on_each_member's_sign": {"agree": 2, "disagree": 0}, "on_each_pair's_order": {"agree": 1, "disagree": 0}, "mean_difference": -0.025, "mean_absolute_difference_as_percent_of_the_mean_size": 1.4, "mean_absolute_difference_in_changes_between_members_as_percent_of_their_mean_size": 1.2}, "rev-vdW-DF2 against r²SCAN+rVV10": {"on_each_member's_sign": {"agree": 2, "disagree": 0}, "on_each_pair's_order": {"agree": 1, "disagree": 0}, "mean_difference": -0.355, "mean_absolute_difference_as_percent_of_the_mean_size": 20.6, "mean_absolute_difference_in_changes_between_members_as_percent_of_their_mean_size": 18.1}, "RPBE against r²SCAN+rVV10": {"on_each_member's_sign": {"agree": 2, "disagree": 0}, "on_each_pair's_order": {"agree": 1, "disagree": 0}, "mean_difference": -0.485, "mean_absolute_difference_as_percent_of_the_mean_size": 28.1, "mean_absolute_difference_in_changes_between_members_as_percent_of_their_mean_size": 15.7}}}]}